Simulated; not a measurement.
{"formula": "AgBi2CuO2Se2", "space_group": "P-4m2", "property": "Pockels effect", "method": {"name": "r²SCAN perturbation theory for χ⁽²⁾, the Raman tensors, the Born charges and the vibrations at Γ, in a clamped cell at 0 K and at low optical frequency", "program": "The DFT code, with our own scripts for combining those by Veithen, Gonze and Ghosez's formula", "known_error": "In our tests of χ⁽²⁾, from which the electrons' part follows, on CdTe, ZnGeP₂, GaAs and ZnO, whose gaps in r²SCAN are under 1.5 eV, the largest entries were 1.2, 1.2, 1.35 and 3.2 times those measured with infrared light (ZnO's by Zu et al., arXiv:2304.14532), and a smaller entry was far rougher."}, "notes": ["The electrons' response keeps r²SCAN's own gap, which is about 0.8 eV on its k-mesh, though a mesh can miss the band edges. The electrons' part of r doesn't rest on the vibrations, and is given for its own best directions.", "Copper's filled 3d levels lie too high in r²SCAN, which often makes the gap far too narrow, so the electrons' response may be several times too large.", "If spin–orbit coupling, which this response leaves out, makes the real gap narrower than r²SCAN's is without it, the electrons' response is probably larger, and if it closes or inverts the gap these values don't hold.", "The tests that give the known error had no compound of Bi.", "The remaining notes are on the crystal's structure and ground state.", "r²SCAN binds monovalent Cu in oxides too weakly against divalent Cu and the metal, by about 0.1 eV for each Cu atom in our test against measurement. So it makes Cu₂O unstable against CuO and Cu, though the real one is stable.", "The ground state's two gaps alone don't show whether spin–orbit coupling has inverted the bands.", "r²SCAN puts Cu's and Ag's filled d levels too high, so such a compound's gap is typically 0.6 to 1.1 eV too narrow, and can close.", "With spin–orbit coupling a gap in r²SCAN is usually too narrow, unless the bands are inverted, so it needn't be nearer the real one than the gap without."], "values": {"largest_r_pm_per_V": null, "largest_n3r_pm_per_V": null, "largest_n3r_over_the_permittivity_along_the_field_pm_per_V": null, "largest_electrons_part_pm_per_V": 0.45, "refractive_indices_for_light_polarised": {"across c": 3.504, "along c": 3.3}}, "structure": {"cell": {"a": 3.949, "c": 9.36}, "sites": [["Ag", "1a", 0, 0, 0], ["Bi", "2g", 0, 0.5, 0.367], ["Cu", "1b", 0.5, 0.5, 0], ["O", "1c", 0.5, 0.5, 0.5], ["O", "1d", 0, 0, 0.5], ["Se", "2g", 0, 0.5, 0.8104]], "relaxed_in": "r²SCAN", "starting_structure": "a calculated one from the Open Quantum Materials Database"}, "ground_state": {"method": "r²SCAN", "program": "dft", "energy_above_hull_meV_per_atom": 27, "magnetic_order": "none"}, "notes_on_the_results": {"notes": ["No r is given. A vibration at Γ is imaginary, at 46i cm⁻¹, so in r²SCAN the crystal would distort, unless zero-point motion or heat holds it. The ions' response is given only at a minimum. That vibration's kinetic energy is 64% Se, 16% Ag and 15% Cu. Moving the atoms along the vibration at 46i cm⁻¹ would lower the space group to Pm or C2, or further, depending on how its components are combined."]}, "run_times": {"this_property": ["r²SCAN DFPT Raman tensors and χ⁽²⁾ with their ground state (8 atoms, 108 k-points, 1,176-point k-mesh for the density and further k-points of its own for the field's response): 12 min on 16 vCPUs (Intel Xeon).", "r²SCAN DFPT Γ-point phonons, permittivity and Born charges with their ground state (8 atoms, 144 k-points, 486-point k-mesh for the density and further k-points of its own for the field's response): 6.6 min on 16 vCPUs (Intel Xeon).", "Together these used 5.0 vCPU-hours."]}}